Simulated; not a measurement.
{"formula": "Ti3NiIr2GaAl2", "space_group": "Amm2", "property": "optical response and colour of a metal", "method": {"name": "r²SCAN", "program": "dft", "known_error": "In our tests on 21 metals, its reflectance near 633 nm missed the measured one by 4 percentage points in the median, but by 19 to 28 in copper, TiN and AuAl₂, and in an earlier test by 38 in VN."}, "notes": ["The spectrum is that of independent particles, without local fields or spin–orbit coupling. The free electrons' damping isn't calculated, but taken as 0.1 eV. The transitions between bands are smeared by 0.1 eV, and their lifetimes, which would smooth peaks and dips, are left out.", "A reflectance is a flat surface's at normal incidence, and the colour is that of its mirror reflection in daylight. They and ε are means over polarisations. The film is free-standing and has that mean ε, and the sunlight is AM1.5G. The sphere is far smaller than the wavelength, and a value for a range is a mean over photon energy. The dip is the lowest clear local minimum from 390 to 750 nm, and its place is only rough.", "The lowest plasmon is taken as the first energy at which ε₁ rises through zero with an ε₂ under 2, or under 5 if that zero is sharp. The strongest peak of energy loss can lie far higher. Over 8 eV ε₁ often grazes zero, so the plasmon can be many eV wide, and another zero could have counted. Its energy hasn't been tested against measurement."], "structure": {"cell": {"a": 3.013, "b": 12.26, "c": 7.134}, "sites": [["Ti", "2a", 0, 0, 0], ["Ti", "4d", 0, 0.1929, 0.4121], ["Ni", "2a", 0, 0, 0.6044], ["Ir", "4e", 0.5, 0.1691, 0.1038], ["Ga", "2b", 0.5, 0, 0.3383], ["Al", "4e", 0.5, 0.1313, 0.7408]], "relaxed_in": "r²SCAN", "starting_structure": "a calculated one from the Open Quantum Materials Database"}, "values": {"unscreened_plasma_energy_of_free_electrons_eV": 1.39, "least_unscreened_plasma_energy_over_polarisations_eV": 0.84, "polarisation_of_plasmon_and_onset": "along a", "lowest_plasmon_eV": 16.57, "interband_onset_eV": null, "reflectance_percent": {"450 nm": 55, "550 nm": 54, "633 nm": 56, "650 nm": 57}, "permittivity_at_633_nm": {"ε1": 4.9, "ε2": 27}, "dip_in_reflectance": {"wavelength_nm": 400, "reflectance_percent": 49}, "interband_ε2": {"0.5 eV": 5.5, "0.75 eV": 15, "1 eV": 39, "1.25 eV": 44, "1.5 eV": 37, "2 eV": 26, "3 eV": 18, "5 eV": 11}, "colour_CIELAB": {"L*": 78, "a*": 2, "b*": 0, "C*": 2}, "sunlight_absorbed_by_an_opaque_piece_percent": 43, "daylight_through_a_10_nm_film_percent": 18, "width_of_hyperbolic_range_eV": 0.0, "absorption_of_a_small_sphere_in_water_um2_per_um3": {"400 to 700 nm": 10, "700 to 1350 nm": 2.6}, "mean_interband_ε2_from_800_to_2500_nm": 30}, "ground_state": {"method": "r²SCAN", "program": "dft", "energy_above_hull_meV_per_atom": 12, "magnetic_order": "none"}, "notes_on_the_results": {"notes": ["The free electrons' plasma energy is 1.39 eV (2.1 along a, 0.9 along b and 0.8 along c). The plasmon is given for light polarised along a, where the crystal conducts best. That polarisation's ε₁ first rises through zero at 0.32 eV, but with an ε₂ of 14 that is too damped to count as a plasmon. The lowest zero that is sharp, or has little loss, is the plasmon at 16.57 eV.", "Up to 8 eV, the mean ε₂ of the transitions between bands has a local peak of 48 at 1.2 eV. For light polarised along a, the ε₂ of the transitions between bands is already over 1 at 0.3 eV, the lowest energy that is looked at, so no onset is given. A clear window, in which it stays under 1 just above the plasmon, is looked for only where the plasmon lies under 5 eV.", "The absorption of a small sphere of it in water has no strong, clear peak between 0.5 and 5 eV, but rises to 50 μm² per μm³ by 5 eV. The sphere's plasmon needs ε₁ near −3.5 and a small ε₂.", "From 3.36 eV to 4.26 eV, ε₁ is negative for one polarisation and positive for another, and that is the widest of several such stretches. But to count as hyperbolic it has to be larger in size than ε₂ in both, and no such range is 0.05 eV wide. Within that stretch it comes nearest at 4.08 eV, where ε is −6.2 + 14i along a, 2.6 + 16i along b and 1.4 + 16i along c."]}, "run_times": {"this_property": ["r²SCAN single point with independent-particle optics (9 atoms, 432 k-points, 71 empty bands, k·p interpolation between the k-points): 49 min on 4 vCPUs (AMD EPYC)."]}}